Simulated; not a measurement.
{"formula": "WPd2Pt", "space_group": "P4mm", "property": "orbital make-up of the electronic states", "method": {"name": "r²SCAN, with Löwdin's projections of the states", "program": "our DFT code", "known_error": "In our tests on 61 crystals, our DFT code and VASP agreed within 0.05 eV on a centre and 1 point on a share nine times in ten, but another choice of orbitals often changes a share by 10 to 60% of itself, and typically moves a centre by 0.1 eV, or by 0.3 for an early metal's d and 0.7 for a metal's p."}, "notes": ["Our DFT code projects the states on free atoms' orbitals, made orthogonal by Löwdin's method, and our own script averages over energy, so counts and shares are approximate.", "A shell's centre is the mean energy of the middle 80% of its filled states, over all its element's atoms, and its marks are the means around their 10% and 90% points. Its count includes its share of the bonds, so a formally empty shell has one too.", "Energies are from the Fermi level, and states are counted down to −12 eV, or −17 for W 5d. A shell may have gaps between its marks, so its centre is a mean and needn't be a level. Weight in a distant band can pull a mark far out, and the centre too.", "Densities of states are of both spins, and are converged to about 5%, except beside narrow peaks and in dips. Those at the Fermi level are averaged over about 0.1 eV, so beside a steep edge they take in its tail.", "The rest of the states lies in shells that aren't named, such as most elements' outer s, or in no orbital, as between the atoms. Most metals' empty p shells aren't projected on, so their neighbours' counts and shares take in part of that weight.", "These states are calculated without spin–orbit coupling, which would split Pt 5d and W 5d."], "structure": {"cell": {"a": 2.769, "c": 7.893}, "sites": [["W", "1a", 0, 0, 0], ["Pd", "1a", 0, 0, 0.4984], ["Pd", "1b", 0.5, 0.5, 0.2406], ["Pt", "1b", 0.5, 0.5, 0.7597]], "relaxed_in": "r²SCAN", "starting_structure": "a calculated one from the Alexandria database"}, "values": {"filled_shells": {"W 5d": {"electrons_per_atom": 4.8, "centre_eV": -3.26, "lower_mark_eV": -6.2, "upper_mark_eV": -0.5}, "Pd 4d": {"electrons_per_atom": 9.2, "centre_eV": -2.95, "lower_mark_eV": -5.1, "upper_mark_eV": -0.9}, "Pt 5d": {"electrons_per_atom": 8.9, "centre_eV": -3.99, "lower_mark_eV": -6.2, "upper_mark_eV": -1.3}}, "states_at_the_fermi_level_per_eV_per_atom": 0.79, "mean_states_per_eV_per_atom_in_ranges_from_the_fermi_level": {"−1.5 to 0 eV": 1.1, "−0.3 to 0 eV": 0.89, "0 to 0.3 eV": 0.64, "0 to 1.5 eV": 0.57}, "shares_at_the_fermi_level_percent": {"Pd 4d": 37, "W 5d": 30, "Pt 5d": 20, "the rest": 13}, "states_at_the_fermi_level_per_eV_per_atom_of_its_element": {"W 5d": 0.95, "Pd 4d": 0.58, "Pt 5d": 0.63}}, "ground_state": {"method": "r²SCAN", "program": "our DFT code", "energy_above_hull_meV_per_atom": 53, "magnetic_order": "none"}, "notes_on_the_results": {"notes": ["Within 1.5 eV of the Fermi level the density of states, per eV and atom and averaged over about 0.1 eV, is highest (1.55) at −0.85 eV. Within 1.5 eV of the Fermi level it is lowest (0.45) at +1.45 eV."]}, "run_times": {"this_property": ["Our DFT code, r²SCAN single point with density of states (4 atoms, 845 k-points, 5,184-point k-mesh for the density of states): 79 s on 4 vCPUs (Intel Xeon)."]}}